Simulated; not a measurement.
{"title": "On bare bixbyite In₂O₃(111), one In atom takes 3 tfac", "sort": "removal by an acid", "process": "A model of a step in thermal atomic layer etching. Materials and reagents are varied systematically, so this pair needn't be a known or workable etch.", "surface": "bare bixbyite In₂O₃(111). The reacting atom is one of the top In atoms, chosen for its low coordination. It starts with 5 O as neighbours.", "notation": "Each energy is that of its equation's right side less the left, so it's negative where energy is released. What isn't in square brackets is a gas. tfac is trifluoroacetylacetonate.", "series": [{"series": "On oxides, a metal atom takes 3 tfac", "what_changes": "the surface", "here": "bare bixbyite In₂O₃(111)"}, {"series": "On the (111) face of a bixbyite oxide, a metal atom takes 3 tfac", "what_changes": "the compound", "here": "In₂O₃"}, {"series": "On bare bixbyite In₂O₃(111), one In atom takes 3 of an anionic ligand", "what_changes": "the ligand", "here": "tfac"}, {"series": "On bare bixbyite In₂O₃(111), one In atom takes one tfac after another", "what_changes": "their number", "here": 3}, {"series": "On oxides, a metal atom takes as many tfac as its valence", "what_changes": "the surface", "here": "bare bixbyite In₂O₃(111)"}], "method": {"slab": "The slab was cut from the bulk crystal, with 3 trilayers, of which the lowest is held. Its back is bare and relaxed. For this record DFT relaxed all but the 40 held atoms of the slab's 120 (In₄₈O₇₂), in a periodic cell of 14.32 by 14.32 Å at 120° (1.78 nm²) that is 27.5 Å high.", "dft": "Plane-wave PAW DFT in our DFT code, with a cutoff of 570 eV (around which the plane waves fade out), the Γ point alone, Gaussian smearing of 0.02 eV and a dipole correction. Each gas is one molecule in a box, at the same cutoff. Structures were converged on r²SCAN+rVV10's own forces, to 0.03 eV/Å unless a doubt says otherwise, by our optimiser, in which a learned potential only chooses the next point. Each energy is then a single point with a search for lower electronic states, magnetic ones included. The values in HSE06-D3(BJ), rev-vdW-DF2, RPBE and ωB97M-V are such single points on r²SCAN+rVV10's structures, and not those methods' own minima or saddles. RPBE has no dispersion term, so can put a state that dispersion binds, as it does a large adsorbed molecule, far too high.", "search": "Each changed surface was searched with the potential PET-MAD-S 1.6, learned from r²SCAN without spin, with D3(BJ) added, in 480 to 768 relaxations from random starts, short hot dynamics, ligands placed anew, hops of anions and hops of protons. Only forms in which every ligand is whole and bonded to the reacting atom, and no other metal atom has moved by over 1.6 Å, were counted. Those counts include a deeper search, from new starts and with more moves of anions, for the surface with 2 tfac on its In atom and 2 H on its O atoms, the surface with 3 tfac on its In atom and 3 H on its O atoms and the surface without its In atom and with 3 H in its place. The vacancy was also searched without the limit on moves, which gained 0.1 eV at most. Molecules' shapes and spins were searched with the learned potential OrbMol-v2. DFT relaxed the lowest one or few of each, and its own lowest is given. A lower form may exist.", "crystal": "The bulk crystal is In₂O₃ in the space group Ia-3, relaxed in r²SCAN+rVV10, with a 3×3×3 mesh of k-points."}, "known_errors": ["This sort missed our check against whether acetylacetone etches oxide powders continuously, a little or not at all, which tests only an order. Over 9 cases, the energy of an atom's whole removal from one flat face in r²SCAN+rVV10 put 7 of 20 like pairs (35%) in the measured order, where the mark was 75% and chance gives 50%. So these energies alone don't tell which oxides an acid etches. No other acid was tested. Split afterwards, 4 of 6 pairs of one valence were right, but only 3 of the other 14. The likely reason is that these energies lack the entropy of the gas that is used up, and so favour a metal that takes more ligands.", "A search with twice the effort and another seed led DFT to a form of one of the changed surfaces over 0.1 eV lower in 11 of 46 repeated cases (by up to 1.33 eV). Those repeats were made without any deeper search. On halides, slabs with 1.5 to 2.1 times the atoms changed 12 cases' energies by 0.076 eV on average (2.1% of their mean size), and by at most 0.22. VASP, on the same structures and where it found the same total moments, changed 26 cases' energies by 0.035 eV on average (1.3% of their mean size), and by at most 0.18. A finer k-mesh changed 24 cases' energies by 0.007 eV on average (0.2% of their mean size), and by at most 0.08.", "With two or more ligands on the atom, one search alone can miss a far lower form. ", "Molecules and crystals passed our check of the changes between like cases, against measured or tabulated enthalpies, which include the vibrations that these energies lack. r²SCAN+rVV10's mean errors, with their shares of the enthalpies' mean size, were 0.17 eV (5%) for 19 sublimations of halides, 0.10 eV (9%) for 13 gaseous dimers and adducts, 0.31 eV (33%) for 9 gas reactions that each exchange two to four F for Cl (half of it from InF₃ alone) and 0.33 eV (35%) for 4 reactions that form gaseous acetylacetonates. In the first two groups its values mostly lie above the enthalpies. On r²SCAN+rVV10's structures the four shares were 4, 8, 50 and 52% in HSE06-D3(BJ); 11, 10, 39 and 46% in rev-vdW-DF2; 43, 42, 41 and 53% in RPBE; 4, 5, 35 and 24% in ωB97M-V.", "Energies are electronic ones, extrapolated to no smearing, with no zero-point, thermal or entropy terms and no spin–orbit coupling. They hold for this slab and coverage, and the slab's size wasn't varied for this case.", "These are differences between minima. No barrier was calculated, nor any decomposition of the ligands, and each gas is the one written molecule, though some would condense or form larger ones."], "doubts": ["Some of these results are doubtful; see the notes after them."], "values": [{"quantity": "energy to take up the last ligand from its acid", "definition": "[the surface with 2 tfac on its In atom and 2 H on its O atoms] + Htfac → [the surface with 3 tfac on its In atom and 3 H on its O atoms]", "eV": {"r²SCAN+rVV10": -1.39, "HSE06-D3(BJ)": -1.24, "rev-vdW-DF2": -1.09, "RPBE": 0.24, "ωB97M-V": -1.51}, "agreement": "The 4 methods with dispersion agree on the sign, and span 0.42 eV, or 30% of r²SCAN+rVV10's value. RPBE, without dispersion, has the opposite sign to r²SCAN+rVV10."}, {"quantity": "energy for the atom to leave with its ligands", "definition": "[the surface with 3 tfac on its In atom and 3 H on its O atoms] → [the surface without its In atom and with 3 H in its place] + In(tfac)₃", "eV": {"r²SCAN+rVV10": 3.95, "HSE06-D3(BJ)": 3.68, "rev-vdW-DF2": 2.88, "RPBE": -0.78, "ωB97M-V": 4.17}, "agreement": "The 4 methods with dispersion agree on the sign, and span 1.29 eV, or 33% of r²SCAN+rVV10's value. RPBE, without dispersion, has the opposite sign to r²SCAN+rVV10."}, {"quantity": "energy of the whole removal from this site", "definition": "[the starting surface] + 3 Htfac → [the surface without its In atom and with 3 H in its place] + In(tfac)₃", "eV": {"r²SCAN+rVV10": -1.27, "HSE06-D3(BJ)": -1.06, "rev-vdW-DF2": -0.88, "RPBE": -0.5, "ωB97M-V": -1.35}, "agreement": "The 4 methods with dispersion agree on the sign, and span 0.47 eV, or 37% of r²SCAN+rVV10's value. RPBE, without dispersion, has the same sign as r²SCAN+rVV10."}, {"quantity": "energy of the whole removal from the bulk crystal", "definition": "[one In atom's share of the bulk crystal] + 3 Htfac → In(tfac)₃ + 1.5 H₂O", "eV": {"r²SCAN+rVV10": -0.04, "HSE06-D3(BJ)": 0.09, "rev-vdW-DF2": 0.04, "RPBE": -0.18, "ωB97M-V": -0.17}, "agreement": "The 4 methods with dispersion disagree on the sign, and span 0.26 eV. RPBE, without dispersion, has the same sign as r²SCAN+rVV10."}], "notes": ["In the search for the surface with 2 tfac on its In atom and 2 H on its O atoms, the learned potential met a form 0.90 eV below its own lowest, in which a ligand was no longer bonded to the reacting atom, and which DFT didn't calculate (DFT met a form 0.27 eV lower in which a ligand was no longer bonded to the reacting atom). That form was passed over, so the state may be metastable.", "In the search for the surface with 3 tfac on its In atom and 3 H on its O atoms, the learned potential met a form 1.17 eV below its own lowest, in which a ligand was no longer bonded to the reacting atom, and which DFT didn't calculate. That form was passed over, so the state may be metastable.", "With 3 tfac, the In atom has moved 2.0 Å from its site, and is already partly removed."], "states": {"about": "All of these are r²SCAN+rVV10's, unless a key names another method. An atom's number is its place in the cell, and a bonded neighbour is any atom within about 1.3 times the sum of the covalent radii. A slab's gap and edges are those of the whole thin slab at its k-points, surface states and underside included, so they aren't the material's own. Where a molecule has no bound empty level, its LUMO is a state of its box. The dipole is the whole cell's, and is positive where its positive end is on top. Numbers differ from state to state. Positions are those of the reacting atom, its ligands and their bonded neighbours, or of the atoms around a vacancy, with the vacuum along +z.", "each": [{"state": "the starting surface", "formula": "In₄₈O₇₂", "bonded_neighbours_Å": {"In107": "O116 2.10, O78 2.13, O109 2.13, O110 2.15, O89 2.30"}, "bonds_that_tie_it_to_the_surface_Å": {"In107": [2.1, 2.13, 2.13, 2.15, 2.3]}, "bader_charges_e": {"In107": 1.91}, "gap_eV": {"r²SCAN+rVV10": 1.42, "HSE06-D3(BJ)": 2.39}, "band_edges_from_the_vacuum_eV": {"r²SCAN+rVV10": {"highest_filled": -6.51, "lowest_empty": -5.09}, "HSE06-D3(BJ)": {"highest_filled": -7.19, "lowest_empty": -4.8}}, "dipole_e_Å": 0.0, "positions_Å": "O78 5.51 3.12 10.99; O89 3.23 4.23 12.35; In107 5.17 3.21 13.09; O109 6.97 2.15 13.48; O110 5.53 5.29 13.48; O116 3.66 1.83 13.58"}, {"state": "the surface with 2 tfac on its In atom and 2 H on its O atoms", "formula": "In₄₈C₁₀H₁₀O₇₆F₆", "other_starts_relaxed_by_dft_lie_higher_by_eV": [0.02], "bonded_neighbours_Å": {"In107": "O116 2.08, O110 2.11, O109 2.25, O145 2.27, O89 2.28, O130 2.42", "H135": "O109 1.00", "H150": "O119 0.96"}, "bonds_that_tie_it_to_the_surface_Å": {"In107": [2.08, 2.11, 2.25, 2.28]}, "ligands'_bonds_to_metal_atoms_Å": ["tfac: O121–In94 2.23, O130–In107 2.42", "tfac: O136–In99 2.21, O145–In107 2.27"], "rise_from_its_starting_place_Å": 0.44, "bader_charges_e": {"In107": 2.01, "O121": -1.23, "O130": -1.25, "O136": -1.22, "O145": -1.23, "sum over the ligands": -1.55}, "gap_eV": {"r²SCAN+rVV10": 1.5, "HSE06-D3(BJ)": 2.49}, "dipole_e_Å": 0.56}, {"state": "the surface with 3 tfac on its In atom and 3 H on its O atoms", "formula": "In₄₈C₁₅H₁₅O₇₈F₉", "other_starts_relaxed_by_dft_lie_higher_by_eV": [0.0, 0.15, 0.21], "bonded_neighbours_Å": {"In107": "O116 2.07, O109 2.08, O152 2.14, O130 2.19, O138 2.32", "H135": "O78 1.03", "H136": "O119 0.96", "H137": "O110 0.97"}, "bonds_that_tie_it_to_the_surface_Å": {"In107": [2.07, 2.08]}, "ligands'_bonds_to_metal_atoms_Å": ["tfac: O121–In105 2.39, O130–In107 2.19", "tfac: O138–In99 2.33, O138–In107 2.32, O147–In103 2.29", "tfac: O152–In107 2.14, O161–In106 2.31, O161–In107 2.71"], "rise_from_its_starting_place_Å": 1.64, "bader_charges_e": {"In107": 2.0, "O121": -1.23, "O130": -1.24, "O138": -1.23, "O147": -1.25, "O152": -1.22, "O161": -1.24, "sum over the ligands": -2.26}, "gap_eV": {"r²SCAN+rVV10": 1.54, "HSE06-D3(BJ)": 2.53}, "band_edges_from_the_vacuum_eV": {"r²SCAN+rVV10": {"highest_filled": -6.16, "lowest_empty": -4.62}, "HSE06-D3(BJ)": {"highest_filled": -6.9, "lowest_empty": -4.37}}, "dipole_e_Å": 0.35, "positions_Å": "O78 5.58 3.08 11.00; In94 -0.32 5.97 12.65; In99 7.14 -0.01 12.85; In103 10.97 0.18 13.12; In105 1.96 2.87 13.18; In106 8.86 2.88 13.15; In107 5.41 2.06 14.73; O109 6.69 2.14 13.09; O110 5.56 5.58 13.35; O116 3.57 1.60 13.90; O119 0.05 1.98 14.09; O121 1.40 4.54 14.79; C122 1.91 5.56 15.32; C123 0.89 6.62 15.81; F124 -0.29 6.54 15.14; F125 0.62 6.43 17.10; F126 1.33 7.88 15.66; C127 3.24 5.90 15.59; C128 4.33 4.99 15.63; C129 5.59 5.43 16.31; O130 4.20 3.84 15.16; H131 3.40 6.88 16.01; H132 5.78 6.49 16.12; H133 5.47 5.30 17.39; H134 6.43 4.83 15.98; H135 5.93 2.74 11.91; H136 -0.04 1.99 15.05; H137 5.50 4.68 12.99; O138 6.83 0.28 15.15; C139 6.88 -0.74 15.92; C140 5.55 -1.23 16.50; F141 4.54 -0.41 16.25; F142 5.24 -2.44 15.96; F143 5.62 -1.42 17.83; C144 8.01 -1.46 16.25; C145 9.29 -1.25 15.65; C146 10.46 -2.02 16.15; O147 9.42 -0.45 14.68; H148 7.91 -2.25 16.98; H149 11.37 -1.43 16.04; H150 10.60 -2.90 15.51; H151 10.32 -2.36 17.18; O152 5.58 2.17 16.86; C153 6.48 2.37 17.73; C154 5.90 2.27 19.15; F155 5.07 3.30 19.37; F156 6.83 2.29 20.12; F157 5.20 1.14 19.30; C158 7.82 2.70 17.61; C159 8.51 2.95 16.40; C160 9.95 3.34 16.44; O161 7.93 2.88 15.27; H162 8.38 2.81 18.52; H163 10.52 2.71 15.76; H164 10.36 3.32 17.45; H165 10.04 4.35 16.03"}, {"state": "Htfac", "formula": "C₅H₅O₂F₃", "bonded_neighbours_Å": {"H1": "O11 1.02"}, "bader_charges_e": {"H1": 0.65, "O11": -1.19}}, {"state": "the surface without its In atom and with 3 H in its place", "formula": "In₄₇H₃O₇₂", "other_starts_relaxed_by_dft_lie_higher_by_eV": [0.07, 0.17], "bonded_neighbours_Å": {"H120": "O108 1.00", "H121": "O109 0.97", "H122": "O115 0.96", "O108": "H120 1.00, In106 2.19, In99 2.20", "O78": "In60 2.15, In55 2.18, In63 2.21", "O89": "In102 2.10, In105 2.11, In63 2.19", "O109": "H121 0.97, In104 2.14, In102 2.18", "O115": "H122 0.96, In93 2.16, In105 2.16"}, "gap_eV": {"r²SCAN+rVV10": 1.46, "HSE06-D3(BJ)": 2.44}, "dipole_e_Å": 0.03, "positions_Å": "O78 5.58 3.09 11.04; O89 3.15 4.25 12.43; O108 6.95 2.18 13.29; O109 5.50 5.57 13.58; O115 3.37 1.67 13.91; H120 6.40 2.57 12.55; H121 5.46 4.63 13.36; H122 4.22 2.13 13.91"}, {"state": "In(tfac)₃", "formula": "InC₁₅H₁₂O₆F₉", "bonded_neighbours_Å": {"In1": "O25 2.13, O16 2.13, O39 2.14, O11 2.14, O2 2.15, O30 2.15"}, "bader_charges_e": {"In1": 2.09, "O2": -1.21, "O11": -1.23, "O16": -1.2, "O25": -1.22, "O30": -1.21, "O39": -1.22}, "homo_lumo_gap_eV": {"r²SCAN+rVV10": 3.53, "HSE06-D3(BJ)": 4.37}, "positions_Å": "In1 11.08 9.93 10.23; O2 10.27 11.01 8.55; C3 10.42 12.26 8.42; C4 9.37 12.86 7.47; F5 9.39 12.24 6.28; F6 9.55 14.17 7.24; F7 8.15 12.71 7.99; C8 11.35 13.10 9.00; C9 12.36 12.69 9.89; C10 13.34 13.70 10.40; O11 12.52 11.51 10.32; H12 11.31 14.14 8.73; H13 13.25 14.66 9.90; H14 14.35 13.31 10.28; H15 13.18 13.83 11.47; O16 12.27 8.66 8.99; C17 13.14 7.84 9.42; C18 13.87 7.14 8.26; F19 12.99 6.47 7.50; F20 14.79 6.26 8.68; F21 14.48 8.04 7.48; C22 13.50 7.53 10.72; C23 12.91 8.08 11.87; C24 13.39 7.63 13.22; O25 11.99 8.95 11.88; H26 14.27 6.79 10.85; H27 14.19 6.90 13.16; H28 12.54 7.21 13.77; H29 13.72 8.51 13.78; O30 9.79 11.11 11.48; C31 8.53 11.08 11.36; C32 7.86 12.33 11.96; F33 8.22 12.48 13.25; F34 6.52 12.30 11.91; F35 8.27 13.42 11.30; C36 7.72 10.12 10.78; C37 8.19 8.92 10.19; C38 7.20 7.94 9.65; O39 9.41 8.60 10.08; H40 6.66 10.28 10.79; H41 7.46 6.94 10.01; H42 7.30 7.92 8.56; H43 6.18 8.18 9.91"}, {"state": "H₂O", "formula": "H₂O", "bonded_neighbours_Å": {"H1": "O2 0.96"}, "bader_charges_e": {"H1": 0.57, "O2": -1.14}}]}, "notes_on_the_results": {"doubts": ["In the surface with 3 tfac on its In atom and 3 H on its O atoms the ligands come within 2.7 Å of their periodic images, so its energy is that of a crowded layer."]}, "run_times": ["r²SCAN+rVV10 relaxation in our DFT code, with the learned potential PET-MAD choosing the steps, 15 runs (120 to 165 atoms): 43 to 641 s each on 16 vCPUs (AMD EPYC, Intel Xeon).", "r²SCAN+rVV10 single point in our DFT code, with a search for lower electronic states, 15 runs (120 to 165 atoms): 70 to 379 s each on 16 vCPUs (AMD EPYC, Intel Xeon).", "search for low forms with the learned potential PET-MAD and D3(BJ), 8 runs (122 to 165 atoms): 1,105 to 6,154 s each on 16 vCPUs (AMD EPYC, Intel Xeon).", "search for low forms with the learned potential PET-MAD and D3(BJ), 2 runs (120 to 122 atoms): 1,525 to 2,192 s each on 32 vCPUs (AMD EPYC).", "rev-vdW-DF2 single point in our DFT code, with a search for lower electronic states, 5 runs (120 to 165 atoms): 56 to 224 s each on 16 vCPUs (AMD EPYC, Intel Xeon).", "RPBE single point in our DFT code, with a search for lower electronic states, 5 runs (120 to 165 atoms): 35 to 136 s each on 16 vCPUs (AMD EPYC, Intel Xeon).", "HSE06-D3(BJ) single point in our DFT code, with a search for lower electronic states, 2 runs (120 to 122 atoms): 15 to 19 s each on one H100.", "ωB97M-V single point in our DFT code, with a search for lower electronic states, 2 runs (120 to 122 atoms): 31 to 50 s each on one H200.", "HSE06-D3(BJ) single point in our DFT code, with a search for lower electronic states, 2 runs (150 to 165 atoms): 487 to 1,656 s each on 16 vCPUs (AMD EPYC, Intel Xeon).", "ωB97M-V single point in our DFT code, with a search for lower electronic states (150 atoms): 3,132 s on 16 vCPUs (Intel Xeon).", "a run of our DFT code that needed more memory, 2 runs (43 to 165 atoms): 86 to 1,481 s each on 16 vCPUs (AMD EPYC, Intel Xeon).", "ωB97M-V single point in our DFT code, with a search for lower electronic states (165 atoms): 825 s on 32 vCPUs (Intel Xeon).", "search for a molecule's low forms with the learned potential OrbMol-v2, 3 runs (3 to 43 atoms): 8 to 435 s each on 8 vCPUs (AMD EPYC).", "r²SCAN+rVV10 relaxation of a molecule in our DFT code, with the learned potential OrbMol-v2 choosing the steps, 3 runs (3 to 43 atoms): 14 to 123 s each on 16 vCPUs (AMD EPYC, Intel Xeon).", "r²SCAN+rVV10 single point of a molecule in our DFT code, with a search for lower electronic states, 2 runs (15 to 43 atoms): 43 to 63 s each on 16 vCPUs (AMD EPYC).", "rev-vdW-DF2 single point of a molecule in our DFT code, with a search for lower electronic states, 2 runs (15 to 43 atoms): 20 to 44 s each on 16 vCPUs (AMD EPYC).", "RPBE single point of a molecule in our DFT code, with a search for lower electronic states, 2 runs (15 to 43 atoms): 10 to 205 s each on 16 vCPUs (AMD EPYC, Intel Xeon).", "HSE06-D3(BJ) single point of a molecule in our DFT code, with a search for lower electronic states (15 atoms): 19 s on one H200.", "ωB97M-V single point of a molecule in our DFT code, with a search for lower electronic states (15 atoms): 22 s on one H200.", "HSE06-D3(BJ) single point in our DFT code, with a search for lower electronic states (122 atoms): 17 s on one H200.", "ωB97M-V single point in our DFT code, with a search for lower electronic states (122 atoms): 39 s on one H100.", "HSE06-D3(BJ) single point of a molecule in our DFT code, with a search for lower electronic states (43 atoms): 237 s on 16 vCPUs (Intel Xeon).", "ωB97M-V single point of a molecule in our DFT code, with a search for lower electronic states (43 atoms): 1,010 s on 32 vCPUs (Intel Xeon).", "r²SCAN+rVV10 single point of a molecule in our DFT code, with a search for lower electronic states (3 atoms): 32 s on 8 vCPUs (AMD EPYC).", "rev-vdW-DF2 single point of a molecule in our DFT code, with a search for lower electronic states (3 atoms): 18 s on 8 vCPUs (AMD EPYC).", "RPBE single point of a molecule in our DFT code, with a search for lower electronic states (3 atoms): 11 s on 8 vCPUs (AMD EPYC).", "HSE06-D3(BJ) single point of a molecule in our DFT code, with a search for lower electronic states (3 atoms): 20 s on 8 vCPUs (AMD EPYC).", "ωB97M-V single point of a molecule in our DFT code, with a search for lower electronic states (3 atoms): 66 s on 8 vCPUs (AMD EPYC).", "r²SCAN+rVV10 single point of the bulk crystal in our DFT code, with a search for lower electronic states (40 atoms): 20 s on 16 vCPUs (AMD EPYC).", "rev-vdW-DF2 single point of the bulk crystal in our DFT code, with a search for lower electronic states (40 atoms): 20 s on 16 vCPUs (Intel Xeon).", "RPBE single point of the bulk crystal in our DFT code, with a search for lower electronic states (40 atoms): 14 s on 16 vCPUs (Intel Xeon).", "HSE06-D3(BJ) single point of the bulk crystal in our DFT code, with a search for lower electronic states (40 atoms): 23 s on one H100.", "ωB97M-V single point of the bulk crystal in our DFT code, with a search for lower electronic states (40 atoms): 45 s on one H200."]}